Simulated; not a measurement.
{"formula": "CuGaZrS3", "space_group": "Cmcm", "property": "orbital make-up of the electronic states", "method": {"name": "r²SCAN, with Löwdin's projections of the states", "program": "our DFT code", "known_error": "In our tests on 61 crystals, our DFT code and VASP agreed within 0.05 eV on a centre and 1 point on a share nine times in ten, but another choice of orbitals often changes a share by 10 to 60% of itself, and typically moves a centre by 0.1 eV, or by 0.3 for an early metal's d and 0.7 for a metal's p."}, "notes": ["Our DFT code projects the states on free atoms' orbitals, made orthogonal by Löwdin's method, and our own script averages over energy, so counts and shares are approximate.", "A shell's centre is the mean energy of the middle 80% of its filled states, over all its element's atoms, and its marks are the means around their 10% and 90% points. Its count includes its share of the bonds, so a formally empty shell has one too.", "Energies are from the valence-band top, and states are counted down to −12 eV, or −17 for Ga 4s, Ga 4p, Zr 4d and S 3p. A shell may have gaps between its marks, so its centre is a mean and needn't be a level. Weight in a distant band can pull a mark far out, and the centre too.", "The shares of the highest filled and the lowest empty state are means over any states that are degenerate with them. Those within 0.3 eV can differ, since a flatter band nearby can outweigh that state.", "The rest of the states lies in shells that aren't named, such as most elements' outer s, or in no orbital, as between the atoms. Most metals' empty p shells aren't projected on, so their neighbours' counts and shares take in part of that weight.", "The remaining notes are on the crystal's structure and ground state.", "r²SCAN puts Cu's and Ag's filled d levels too high, so such a compound's gap is typically 0.6 to 1.1 eV too narrow, and can close."], "values": {"filled_shells": {"Cu 3d": {"electrons_per_atom": 9.6, "centre_eV": -2.69, "lower_mark_eV": -4.3, "upper_mark_eV": -1.2}, "Ga 4s": {"electrons_per_atom": 1.9, "centre_eV": -3.99, "lower_mark_eV": -6.6, "upper_mark_eV": -1.2}, "Ga 4p": {"electrons_per_atom": 1.0, "centre_eV": null, "lower_mark_eV": null, "upper_mark_eV": -1.6}, "Zr 4d": {"electrons_per_atom": 2.7, "centre_eV": null, "lower_mark_eV": null, "upper_mark_eV": -1.4}, "S 3p": {"electrons_per_atom": 4.7, "centre_eV": -3.53, "lower_mark_eV": -5.7, "upper_mark_eV": -1.1}}, "shares_within_0.3_eV_of_the_valence_band_top_percent": {"S 3p": 53, "Ga 4s": 19, "Cu 3d": 18, "Zr 4d": 5, "Ga 4p": 2, "the rest": 3}, "shares_within_0.3_eV_of_the_conduction_band_bottom_percent": {"Zr 4d": 72, "S 3p": 13, "Ga 4p": 5, "Cu 3d": 2, "Ga 4s": 1, "the rest": 7}, "shares_of_the_highest_filled_state_percent": {"S 3p": 50, "Ga 4s": 26, "Cu 3d": 20, "Ga 4p": 1, "the rest": 3}, "shares_of_the_lowest_empty_state_percent": {"Zr 4d": 77, "S 3p": 11, "Ga 4p": 1, "Cu 3d": 1, "the rest": 8}}, "structure": {"cell": {"a": 3.7, "b": 13.214, "c": 9.759}, "sites": [["Cu", "4c", 0, 0.4624, 0.25], ["Ga", "4c", 0, 0.7372, 0.25], ["Zr", "4a", 0, 0, 0], ["S", "4c", 0, 0.0709, 0.25], ["S", "8f", 0, 0.3694, 0.0548]], "relaxed_in": "r²SCAN", "starting_structure": "a calculated one from the Alexandria database"}, "ground_state": {"method": "r²SCAN", "program": "our DFT code", "energy_above_hull_meV_per_atom": 135, "magnetic_order": "none"}, "notes_on_the_results": {"notes": ["Part of Ga 4p lies far down, among the s bands, which pull its lower mark down to −13.5 eV, and can pull its centre too, which comes out at −5.83 eV, so neither is given as a value.", "Part of Zr 4d lies far down, among the s bands, which pull its lower mark down to −10.5 eV, and can pull its centre too, which comes out at −3.98 eV, so neither is given as a value."]}, "run_times": {"this_property": ["Our DFT code, r²SCAN single point with density of states (12 atoms, 192 k-points, 1,536-point k-mesh for the density of states): 35 s on 16 vCPUs (AMD EPYC)."]}}